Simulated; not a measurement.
{"step": "CH2CHCHCH2* + O* → CH2CHCHCH* + OH*", "face": "Rh(111)", "about": "Part of a network of reactions for the thermal atomic layer deposition of Rh on itself. The slab was cut from the crystal at rev-vdW-DF2's lattice (a = 3.811 Å), and is 6.6 Å thick, with its lowest 50% of atoms held. In rev-vdW-DF2's tests of this slab with Cl, CO and an adatom, a finer k-mesh than the energies' moved an energy of adsorption by up to 0.01 eV (0.6%), a wider cell (where the site was the same) by 0.04 eV (2.1%), and more held layers by 0.06 eV (3.0%), where the percentages are of those energies' mean size. The clean slab has no moment in rev-vdW-DF2, but r²SCAN+rVV10 has a magnetic state that is 3 meV an atom lower, which isn't used.", "method": "Plane-wave PAW DFT in our DFT code. rev-vdW-DF2 made the structures and vibrations, from starts that learned potentials proposed, and r²SCAN+rVV10, optB88-vdW and RPBE are single points on those structures. optB88-vdW is close kin to rev-vdW-DF2, so their agreement shows little, and RPBE has no dispersion, so it binds large fragments too weakly. A star marks what is adsorbed. Each fragment is alone in its cell on a clean face, where a film that grows is crowded and rough. Energies are electronic, with no zero-point energy unless they say so. The slab is Rh64, with its lowest 32 atoms held, in a cell of 1.01 nm² by 22.5 Å, with a dipole correction. Its k-mesh is 2×2 shifted for structures and 3×3 shifted for energies, which are extrapolated from a Gaussian smearing of 0.2 eV. Each energy had a search for lower electronic states. rev-vdW-DF2's also tested for a magnet, and the other methods have spin only where it found one. Wavenumbers are with the slab held still, so by the reduced mass the stretch of a bond to one of its atoms is too low, by up to about half where that atom is much the lighter. Reactants and products are each at their lowest found, and apart, from runs that aren't among those timed here. Atoms count as bonded within 1.22 times the sum of their covalent radii plus 0.1 Å, and hollows of different stacking aren't told apart.", "search": "The learned potential PET-MAD began 18 scans and 40 guesses with the bonds half made, and refined the lowest, which it also tried at 24 other places. Another learned potential climbed from 32 copies of the lowest tops. DFT tried 3 of the lowest paths, and a lower one may exist. Moves between sites and conformers are taken to be faster than the step. One calculator jumped between all these structures, which is the likely cause of any warning on its trajectory's energy.", "known_errors": ["Against 15 barriers of small molecules on Ru, Rh, Ir and NiAl, derived from measurements (three are those of functionals that match molecular beams, one of them RPBE), the mean absolute error was 0.41 eV (46% of the mean size) in rev-vdW-DF2, 0.50 (55%) in r²SCAN+rVV10, 0.35 (39%) in optB88-vdW and 0.16 (18%) in RPBE. On average rev-vdW-DF2 put the 7 from the gas 0.56 eV (77%) too low, the 5 splittings on the surface 0.29 eV (31%) too low and the 3 recombinations 0.28 eV (22%) too high. In rev-vdW-DF2, 29 differences between them of over 0.2 eV (0.87 on average) were 58% off, and 86% had the right sign. So rev-vdW-DF2 missed our pass mark (0.2 eV and 25%, with differences under 50% off and 85% right in sign). RPBE met it. Trends between faces are barely tested. No measured case had a halogen, a precursor or a large ligand, or was on Mo or a silicide.", "A random 162 steps were searched again on PET-MAD alone, about three times as hard and from another seed. In rev-vdW-DF2 its top was over 0.1 eV lower (about 14% of a typical barrier) in 24, and that much higher in 11. Only 10 of the lower ones were converged saddles that lead to the products, and those were at most 0.5 eV lower.", "As a test of the program alone, VASP made r²SCAN+rVV10 single points on the same structures for 1099 steps of smaller fragments without spin. Its barriers differed from our DFT code's by a mean 0.004 eV (0.6% of their mean size), and by at most 0.03."], "outcome": "The top is a saddle that was converged on DFT's forces, with a negative curvature along its mode. DFT relaxations from its two sides gave the structures before and after it. Those could stop at 0.05 eV/Å, so either may be a shelf and no true minimum.", "top_above_the_reactants_eV": {"rev-vdW-DF2": 1.4, "r²SCAN+rVV10": 1.45, "optB88-vdW": 1.54, "RPBE": 1.6, "range": "0.20 eV, 13% of their mean size (0.14 eV without RPBE)"}, "reaction_energy_eV": {"rev-vdW-DF2": 0.18, "r²SCAN+rVV10": 0.15, "optB88-vdW": 0.25, "RPBE": 0.34, "range": "0.19 eV, 83% of their mean size (0.10 eV without RPBE)", "signs": "agree"}, "rates": {"about": "By transition-state theory, at kT/h over the highest in free energy of the top and the two sides, with no tunnelling, diffusion or count of equivalent paths. Where two fragments meet, a constant is per site, and is to be multiplied by both coverages. The adsorbate's atoms vibrate harmonically on a rigid slab, with imaginary modes and those under 50 cm⁻¹ raised to that, which understates the entropy of what is loosely bound.", "°C": [200, 300, 400], "forward": {"rev-vdW-DF2_zero_point_change_to_the_top_eV": -0.21, "rev-vdW-DF2_prefactor_over_the_top_at_300_°C_per_s": "6.1e+12", "log10_rate_constant_per_s": {"rev-vdW-DF2": [-0.1, 2.2, 3.9], "r²SCAN+rVV10": [-0.6, 1.8, 3.5], "optB88-vdW": [-1.5, 1.1, 2.9], "RPBE": [-2.2, 0.5, 2.4], "range": [2.1, 1.7, 1.5], "range_without_RPBE": [1.4, 1.1, 1.0]}}, "backward": {"rev-vdW-DF2_zero_point_change_to_the_top_eV": -0.14, "rev-vdW-DF2_prefactor_over_the_top_at_300_°C_per_s": "8.2e+12", "log10_rate_constant_per_s": {"rev-vdW-DF2": [1.3, 3.4, 4.8], "r²SCAN+rVV10": [0.5, 2.7, 4.2], "optB88-vdW": [0.6, 2.8, 4.3], "RPBE": [0.9, 3.0, 4.5], "range": [0.8, 0.7, 0.6], "range_without_RPBE": [0.8, 0.7, 0.6]}}}, "in_rev-vdW-DF2": {"apart": {"CH2CHCHCH2*": "C to 1 Rh (×4)", "O*": "O to 3 Rh", "CH2CHCHCH*": "C to 2 Rh; C to 1 Rh (×3)", "OH*": "O to 3 Rh"}, "along_the_path": {"before": {"eV_against_the_top_on_the_structures_mesh": -1.33, "parting_C8–H10_Å": 1.09, "forming_H10–O11_Å": 2.82, "bonded": "C to 1 Rh (×4); O to 3 Rh"}, "top": {"eV_against_the_top_on_the_structures_mesh": 0.0, "parting_C8–H10_Å": 1.43, "forming_H10–O11_Å": 1.29, "bonded": "C to 1 Rh (×3); C to 3 Rh; H to 1 Rh; O to 3 Rh"}, "after": {"eV_against_the_top_on_the_structures_mesh": -1.04, "parting_C8–H10_Å": 2.65, "forming_H10–O11_Å": 0.98, "bonded": "C to 1 Rh (×3); C to 3 Rh; O to 2 Rh"}}, "at_the_top": {"bonds_to_the_slab_Å": {"C1–Rh(s)": [2.15], "C4–Rh(s)": [2.24], "C6–Rh(s)": [2.14], "C8–Rh(s)": [2.14, 2.32, 2.39], "H10–Rh(s)": [1.95], "O11–Rh(s)": [2.03, 2.12, 2.24]}, "own_bonds_Å": {"C1–C4": 1.42, "C4–C6": 1.46, "C6–C8": 1.44}, "bader_charge_e": -0.84, "bader_charges_e": {"C1": -0.09, "C4": -0.07, "C6": -0.06, "C8": -0.39, "O11": -0.86}, "work_function_eV": {"clean": 5.43, "with_it": 4.74}, "d_band_centre_of_the_bonded_atoms_when_clean_eV": -1.77, "largest_move_of_a_slab_atom_Å": 0.18, "wavenumbers_cm-1": "1652i 99 125 167 262 290 322 337 387 408 448 486 608 660 731 817 844 891 927 1019 1042 1104 1187 1203 1291 1357 1367 1440 2693 3003 3007 3020 3089", "structure_Å": "C1 0.00 0.00 2.25; H2 -0.95 -0.52 2.42; H3 0.88 -0.52 2.64; C4 0.02 1.42 2.20; H5 0.95 1.92 2.53; C6 -1.14 2.30 2.14; H7 -1.08 3.21 2.75; C8 -2.44 1.87 1.67; H9 -3.31 2.47 2.06; H10 -3.12 0.62 1.84; O11 -3.97 -0.26 1.46; Rh(s) 0.27 0.51 0.18; Rh(s) -1.10 2.89 0.08; Rh(s) -2.44 0.52 0.01; Rh(s) -3.84 2.91 0.03; Rh(s) -3.81 -1.84 0.06; Rh(s) -5.22 0.52 0.07"}}, "run_times": ["a search for a fragment's poses with the learned potential PET-MAD (74 atoms): 779 s on 16 vCPUs (Intel Xeon).", "a search for a step's saddles with the learned potential PET-MAD (75 atoms): 2,180 s on 16 vCPUs (Intel Xeon).", "rev-vdW-DF2 search for a saddle and its ends in our DFT code, with the learned potential PET-MAD choosing the steps (75 atoms): 1,716 s on 16 vCPUs (Intel Xeon).", "rev-vdW-DF2 relaxation of a slab in our DFT code (64 atoms): 27 s on 16 vCPUs (AMD EPYC).", "rev-vdW-DF2 single point on a slab in our DFT code, with a search for lower electronic states, 3 runs (64 to 75 atoms): 21 to 805 s each on 16 vCPUs (AMD EPYC, Intel Xeon).", "r²SCAN+rVV10 single point on a slab in our DFT code, with a search for lower electronic states, 2 runs (64 to 75 atoms): 103 to 466 s each on 16 vCPUs (AMD EPYC, Intel Xeon).", "optB88-vdW single point on a slab in our DFT code, with a search for lower electronic states, 2 runs (64 to 75 atoms): 43 to 48 s each on 16 vCPUs (AMD EPYC).", "RPBE single point on a slab in our DFT code, with a search for lower electronic states, 2 runs (64 to 75 atoms): 26 to 41 s each on 16 vCPUs (AMD EPYC).", "searches for saddles and their ends with a learned potential, and not DFT (75 atoms): 17 s on one shared H100.", "rev-vdW-DF2 force constants of an adsorbate by finite differences in our DFT code, 2 runs (75 atoms): 491 to 530 s each on 16 vCPUs (AMD EPYC, Intel Xeon)."]}